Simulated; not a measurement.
{"formula": "PbFe(TeO3)2", "space_group": "C2/c", "property": "effective masses", "method": {"name": "r²SCAN+U+rVV10 without spin–orbit coupling or phonons, as the bare bands' conductivity masses, averaged over each edge's carriers at 300 K", "program": "The DFT code and BoltzTraP2 26.3.1"}, "notes": ["A carrier's mass is the harmonic mean over directions.", "The distance to the next band is the least at one k-point, among the states within 0.1 eV of the edge.", "A density-of-states mass is that of one band with both spins which would hold as many carriers.", "Spin–orbit coupling on its heavy atoms can change the masses markedly.", "The moments are held in their order, which a real crystal may have lost at 300 K. Another order, even of nearly the same energy, can halve or double a heavy mass.", "These masses can depend strongly on the U, and with the same U two codes differed by a quarter in one of our tests. Real carriers in such a crystal may hop as small polarons, which are left out.", "Coordinates of k are in the reciprocal axes of the conventional cell.", "The remaining notes are on the crystal's structure and ground state.", "In our tests on oxides, the gap in r²SCAN with a U missed measured ones by 0.5 eV on average, and was about as often too wide as too narrow.", "r²SCAN+U+rVV10 can choose the wrong magnetic order, or give one to a crystal that really has none."], "caution": "Some of these results are doubtful; see the notes after them.", "structure": {"cell": {"a": 9.29, "b": 12.361, "c": 5.969, "beta": 97.62}, "sites": [["Pb", "4e", 0, 0.1228, 0.25], ["Fe", "4e", 0, 0.736, 0.25], ["Te", "8f", 0.205, 0.4009, 0.2294], ["O", "8f", 0.1016, 0.2911, 0.0518], ["O", "8f", 0.1553, 0.1879, 0.61], ["O", "8f", 0.1768, 0.0423, -0.0271]], "relaxed_in": "r²SCAN+U+rVV10 (U = 2.5 eV on Fe)", "starting_structure": "a calculated one from the Alexandria database"}, "values": {"electron_mass_mₑ": 1.0, "electron_masses_by_direction_mₑ": {"at 21° from [10−1]": 0.91, "along b": 0.99, "at 3° from [101]": 1.2}, "electron_density_of_states_mass_mₑ": 0.68, "effective_density_of_conduction_states_at_300_K_per_cm3": 1.4e+19, "conduction_bottom_at": "Γ", "distance_to_the_next_conduction_band_of_its_spin_eV": 0.63, "distance_to_the_conduction_bottom_of_the_other_spin_eV": 0.05, "hole_mass_mₑ": 13, "hole_masses_by_direction_mₑ": {"along [10−1]": 5.7, "at 24° from [101]": 28, "along b": 45}, "hole_density_of_states_mass_mₑ": 10, "effective_density_of_valence_states_at_300_K_per_cm3": 8.2e+20, "valence_top_at": "near k = (0.67, 0, −0.5)", "distance_to_the_next_valence_band_of_its_spin_eV": 0.0, "distance_to_the_valence_top_of_the_other_spin_eV": 0.58}, "ground_state": {"method": "r²SCAN+U+rVV10", "program": "dft", "energy_above_hull_meV_per_atom": 107, "magnetic_order": "ferromagnetic", "kind_of_order_is_decided_in_this_method": false}, "notes_on_the_results": {"notes": ["HSE06 puts the valence top at zone-boundary point k = (0.5, 0.5, −0.5), so the holes' masses may differ from these.", "The remaining notes are on the crystal's structure and ground state.", "The crystal's strongest bonds, judged by their lengths, formed layers before its relaxation, and now form a three-dimensional network.", "The magnetic order is undecided, since the lowest states are too close to rank with confidence.", "The gap depends on the order: in r²SCAN+U+rVV10 and on the same k-points, another state, with opposed spins and no net moment, has a gap that is 0.05 eV wider."], "on_the_method": {"known_error": "We have no test on magnets or on bands as narrow as its holes', whose masses depend strongly on the functional and the U, and whose real carriers often hop as small polarons."}}, "run_times": {"this_property": ["r²SCAN+U+rVV10 single point with band energies, 6 runs (20 atoms, 120 k-points, spin-polarised): from 37 s (bands at 1 k-point) to 2.3 min (bands at 297 k-points) on 16 vCPUs, summing to 7.6 min.", "BoltzTraP2, band interpolation and Boltzmann transport (20 atoms, 5 bands, 579 irreducible k-points): 4 s on 4 vCPUs (AMD EPYC).", "Together these used 2.0 vCPU-hours."]}}